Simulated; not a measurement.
{"formula": "AgCuZrTe3", "space_group": "C2/m", "property": "surface energy and band edges", "of": {"face": "(2 0 -1)", "termination": "Te, with Te at 0.30 Å and Zr at 0.68 Å beneath it as cut"}, "method": {"name": "r²SCAN+rVV10 on a slab, with HSE06 for the band edges that are marked so", "program": "dft", "known_error": "In our tests on ten faces, ionisation energies were on average 0.4 eV off in HSE06 and 0.8 in r²SCAN, and up to 1.1 and 1.7 too low (MgO), and seven faces' affinities 0.3 and 0.4 eV off on average, and up to 0.9 and 1.2; the surface energy is untested."}, "notes": ["The cut breaks 4.0 Zr–Te (3.12 Å) bonds per nm², for the two new faces together.", "The slab is bare and stoichiometric. A learned potential (PET-OMat) chose its cut and starting positions, from which r²SCAN+rVV10 relaxed it, with its middle held. A reconstruction may have been missed.", "The remaining notes are on the crystal's structure and ground state.", "r²SCAN+rVV10 puts Cu's and Ag's filled d levels too high, so such a compound's gap is typically 0.6 to 1.1 eV too narrow, and can close.", "With spin–orbit coupling a gap in r²SCAN+rVV10 is usually too narrow, so it needn't be nearer the real one than the gap without."], "structure": {"cell": {"a": 20.537, "b": 4.095, "c": 7.612, "beta": 95.57}, "sites": [["Ag", "4i", 0.2038, 0, 0.4486], ["Cu", "4i", 0.4562, 0, 0.8586], ["Zr", "4i", 0.1453, 0, 0.0577], ["Te", "4i", 0.0716, 0, 0.3452], ["Te", "4i", 0.2542, 0, 0.7998], ["Te", "4i", 0.4149, 0, 0.1685]], "relaxed_in": "r²SCAN+rVV10", "starting_structure": "a calculated one, made by putting other elements into a structure from the Materials Project or the Crystallography Open Database and relaxing it with the learned potential PET-OMat", "slab": {"atoms": 36, "thickness_A": 19.2, "surface_cell": {"a": 4.1, "b": 12.35, "gamma": 80.5}}}, "values": {"surface_energy_J_per_m2": 0.29, "ionisation_energy_eV": 4.82, "electron_affinity_eV": 4.44, "ionisation_energy_hse06_eV": 5.01, "electron_affinity_hse06_eV": 4.32, "gap_at_face_eV": 0.38, "tensile_surface_stress_averaged_over_directions_N_per_m": 0.4, "outer_atoms_move_out_from_slab_middle_A": {"Te": -0.07}}, "ground_state": {"method": "r²SCAN+rVV10", "program": "dft", "energy_above_hull_meV_per_atom": 0, "magnetic_order": "none"}, "notes_on_the_results": {"notes": ["The values leave out spin–orbit coupling, which takes the crystal's gap from 0.38 to 0.26 eV, and can move both band edges."]}, "run_times": {"this_property": ["The learned potential PET-OMat, first guess at the structure, which DFT may not use (12 atoms): 10 s on 4 vCPUs (AMD EPYC).", "The learned potential PET-OMat, screening and relaxations of candidate slabs, 3 runs (at most 128 atoms): from 39 s (1 face) to 4.4 min (14 faces) on 16 vCPUs (AMD EPYC), summing to 6.8 min.", "r²SCAN+rVV10 relaxation in a fixed cell, 2 runs (12 k-points, cell with vacuum): 4 s (24 atoms, 5 steps) and 5 s (36 atoms, 6 steps) on one H100 GPU.", "r²SCAN+rVV10 relaxation in a fixed cell, 4 runs (cell with vacuum): from 38 s (36 atoms, 12 k-points, 4 steps) to 2.3 min (60 atoms, 12 k-points, 6 steps) on 16 vCPUs (Intel Xeon), summing to 4.3 min.", "r²SCAN+rVV10 single point, 6 runs: from 26 s (12 atoms, 112 k-points) to 81 s (24 atoms, 8 k-points, cell with vacuum) on 4 vCPUs, summing to 5.9 min.", "r²SCAN+rVV10 single point, 6 runs: from 8 s (12 atoms, 112 k-points) to 76 s (60 atoms, 14 k-points, cell with vacuum) on 16 vCPUs, summing to 3.6 min.", "r²SCAN+rVV10 single point with band energies, 3 runs (cell with vacuum): from 69 s (36 atoms, 28 k-points, bands at 26 k-points) to 5.2 min (60 atoms, 14 k-points, bands at 24 k-points) on 16 vCPUs (Intel Xeon), summing to 9.0 min.", "r²SCAN+rVV10 single point with band energies, 2 runs (12 atoms, bands at 1 k-point): 15 s (80 k-points) and 42 s (64 k-points) on 4 vCPUs (Intel Xeon).", "HSE06 single point with band energies (12 atoms, 64 k-points, bands at 3 k-points): 55 s on 16 vCPUs (Intel Xeon).", "HSE06 single point (12 atoms, 64 k-points): 1.9 min on 16 vCPUs (AMD EPYC 9R45).", "HSE06 single point, 3 runs (cell with vacuum): from 2.5 min (24 atoms, 12 k-points) to 4.9 min (36 atoms, 4 k-points) on 16 vCPUs (Intel Xeon), summing to 11 min.", "Together these used 10 vCPU-hours and 10 s of an H100.", "These runs were for 3 cuts of its faces together."]}}